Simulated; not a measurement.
{"formula": "LaY3Se4", "space_group": "P6_3/mmc", "property": "optical response and colour of a metal", "method": {"name": "r²SCAN+rVV10", "program": "dft", "known_error": "In our tests on 21 metals, its reflectance near 633 nm missed the measured one by 4 percentage points in the median, but by 19 to 28 in copper, TiN and AuAl₂, and in an earlier test by 38 in VN."}, "notes": ["The spectrum is that of independent particles, without local fields or spin–orbit coupling. The free electrons' damping isn't calculated, but taken as 0.1 eV. The transitions between bands are smeared by 0.1 eV, and their lifetimes, which would smooth peaks and dips, are left out.", "A reflectance is a flat surface's at normal incidence, and the colour is that of its mirror reflection in daylight. They and ε are means over polarisations. The film is free-standing and has that mean ε, and the sunlight is AM1.5G. The sphere is far smaller than the wavelength, and a value for a range is a mean over photon energy. The dip is the lowest clear local minimum from 390 to 750 nm, and its place is only rough.", "r²SCAN+rVV10 misplaces the f levels of La, so the transitions from or to them are unreliable.", "The lowest plasmon is taken as the first energy at which ε₁ rises through zero with an ε₂ under 2, or under 5 if that zero is sharp. The strongest peak of energy loss can lie far higher."], "structure": {"cell": {"a": 4.081, "c": 27.47}, "sites": [["La", "2c", "1/3", "2/3", 0.25], ["Y", "2a", 0, 0, 0], ["Y", "4f", "1/3", "2/3", 0.6201], ["Se", "4e", 0, 0, 0.1793], ["Se", "4f", "1/3", "2/3", 0.06]], "relaxed_in": "r²SCAN+rVV10", "starting_structure": "a calculated one from the Alexandria database"}, "values": {"unscreened_plasma_energy_of_free_electrons_eV": 3.53, "least_unscreened_plasma_energy_over_polarisations_eV": 3.07, "polarisation_of_plasmon_and_onset": "along c", "lowest_plasmon_eV": 2.54, "interband_onset_eV": null, "width_of_clear_window_above_plasmon_eV": 0.0, "reflectance_percent": {"450 nm": 13, "550 nm": 47, "633 nm": 68, "650 nm": 70}, "permittivity_at_633_nm": {"ε1": -4.7, "ε2": 2.8}, "dip_in_reflectance": {"wavelength_nm": 400, "reflectance_percent": 8}, "interband_ε2": {"0.5 eV": 95, "0.75 eV": 31, "1 eV": 18, "1.25 eV": 7.0, "1.5 eV": 4.7, "2 eV": 2.5, "3 eV": 1.6, "5 eV": 6.2}, "plasmonic_quality_−ε1/ε2_at_633_nm": 1.7, "colour_CIELAB": {"L*": 74, "a*": 8, "b*": 49, "C*": 49}, "sunlight_absorbed_by_an_opaque_piece_percent": 37, "daylight_through_a_10_nm_film_percent": 75, "width_of_hyperbolic_range_eV": 0.0, "absorption_of_a_small_sphere_in_water_um2_per_um3": {"400 to 700 nm": 45, "700 to 1350 nm": 7.2}, "mean_interband_ε2_from_800_to_2500_nm": 23}, "ground_state": {"method": "r²SCAN+rVV10", "program": "dft", "energy_above_hull_meV_per_atom": 8, "magnetic_order": "none"}, "notes_on_the_results": {"notes": ["The free electrons' plasma energy is 3.53 eV (3.1 across c and 4.3 along c). The plasmon is given for light polarised along c, where the crystal conducts best. With the transitions between bands, the lowest plasmon lies at 2.54 eV, where that polarisation's ε₁ rises through zero and ε₂, with the free electrons' part, is 2.0. By axis, the lowest plasmons are: none under 8 eV (a zero at 2.61 eV is too damped) across c and 2.54 eV along c.", "Up to 8 eV, the mean ε₂ of the transitions between bands has a local peak of 8.5 at 6.1 eV. For light polarised along c, the ε₂ of the transitions between bands is already over 1 at 0.3 eV, the lowest energy that is looked at, so no onset is given. It is over 1 at the plasmon, so no clear window, in which it would stay under 1, opens there.", "At 633 nm, depending on the polarisation, it reflects 69% across c and 65% along c, a contrast of 4 points.", "Between 0.5 and 5 eV, a small sphere of it in water absorbs with its most prominent peak at 2.11 eV, where its cross-section for each volume is 88 μm² per μm³ and ε is −3.1 + 2.3i. The sphere's plasmon needs ε₁ near −3.5 and a small ε₂.", "From 7.10 eV to 7.31 eV, ε₁ is negative for one polarisation and positive for another, and that is the widest of several such stretches. But to count as hyperbolic it has to be larger in size than ε₂ in both, and no such range is 0.05 eV wide. Within that stretch it comes nearest at 7.24 eV, where ε is −0.44 + 7.2i across c and 0.60 + 8.8i along c."]}, "run_times": {"this_property": ["r²SCAN+rVV10 single point with independent-particle optics (16 atoms, 242 k-points, 274 bands, k·p interpolation between the k-points): 92 s on 16 vCPUs (AMD EPYC)."]}}